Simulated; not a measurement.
{"formula": "Tb3Au3Sb4", "space_group": "I-43d", "property": "refractive index and optical absorption", "method": {"name": "r²SCAN by independent particles, moved to HSE06's gap, without excitons, local fields, phonons or spin–orbit coupling", "program": "our DFT code"}, "notes": ["If p, d or f levels of Au and Sb form a band edge, spin–orbit coupling mixes them, which can brighten a weak or forbidden transition, though not one that parity forbids. The 4f electrons of Tb are held in the core, so every transition from or to them is missing, and the real crystal can absorb light below these onsets.", "The onsets share the error of HSE06's gap. In our tests on six semiconductors with 4f electrons in the core, HSE06's gap was narrower than the measured one, mostly an edge of absorption, by 0.35 eV on average and by up to 0.6.", "The remaining notes are on the crystal's structure and ground state.", "Tb is calculated as trivalent, with its 4f electrons held in the core, so their moment and levels are left out. Its PAW file is pslibrary's, regenerated with an added f projector that was set by agreement with VASP.", "The ground state's values with spin–orbit coupling are our DFT code's without it, plus the changes that VASP finds in r²SCAN, since our DFT code can't add it with our PAW files that hold 4f electrons in the core."], "caution": "Some of these results are doubtful; see the notes after them.", "values": {"refractive_index_at_long_wavelengths": 4.6, "electronic_permittivity": 21.1, "refractive_index_at_589_nm": 5.22, "abbe_number": null, "onset_of_direct_absorption_at_1_per_μm_eV": 1.25, "onset_above_band_gap_eV": 0.31, "onset_of_direct_absorption_at_10_per_μm_eV": 1.61, "direct_absorption_at_589_nm_per_μm": 79, "efficiency_of_an_ideal_solar_cell_0.5_μm_thick_by_direct_absorption_percent": 23.2}, "structure": {"cell": {"a": 9.904}, "sites": [["Tb", "12a", 0.375, 0, 0.25], ["Au", "12b", 0.875, 0, 0.25], ["Sb", "16c", 0.0871, 0.0871, 0.0871]], "relaxed_in": "r²SCAN", "starting_structure": "a calculated one from the Open Quantum Materials Database"}, "ground_state": {"method": "r²SCAN", "program": "our DFT code", "energy_above_hull_meV_per_atom": 0, "magnetic_order_without_4f_moments": "none"}, "notes_on_the_results": {"notes": ["Every transition is moved up by 0.21 eV, which makes the least direct gap 1.12 eV, as in HSE06. The band gap in HSE06 is 0.94 eV, and without phonons nothing is absorbed between the two.", "The transition across r²SCAN's least direct gap, at Γ, is weak: its Kane energy 2|p|²/m is 0.07 eV, as a mean over polarisations. Several states lie at each end, and the Kane energy is summed over those at one end. The first transition at that point whose mean Kane energy is 1 eV or more lies 0.49 eV higher.", "Up to 8 eV, the mean ε₂, smoothed, has a peak of 36 at 2.0 eV.", "Light of 589 nm lies above the direct gap, so the index there is the real part of a complex one, which we haven't tested and which can change fast with the wavelength. The index doesn't rise from 656 nm to 486, where it is 6.33 and 4.46, so it has no Abbe number.", "Sunlight (AM1.5G) offers 51.2 mA/cm² above the band gap of 0.94 eV, of which a film 500 nm thick on a mirror, with no reflection at its front, absorbs 38.8 by direct transitions. With only the radiative loss of a perfect absorber with that gap, a film's efficiency would be 23.2%.", "Spin–orbit coupling, which is left out, narrows the least direct gap by an estimated 0.12 eV, and may move the onsets by as much.", "The remaining notes are on the crystal's structure and ground state.", "Without spin–orbit coupling, a narrow gap in r²SCAN of a compound of Sb, Te, Hg or Tl can be too wide as well as too narrow."], "on_the_method": {"known_error": "We have no test with 4f electrons held in the core, and in our tests on 54 other crystals with direct gaps over 1.2 eV, it missed the refractive index measured below the gap by 3% on average."}}, "run_times": {"this_property": ["Our DFT code, HSE06 single point with band energies (20 atoms, 32 k-points, bands at 1 k-point): 5.8 min on 16 vCPUs (AMD EPYC).", "Our DFT code, r²SCAN single point with independent-particle optics, 2 runs (20 atoms, 4×4×4 k-mesh): 59 s (1 k-point for the optics, 60 empty bands) and 15 min (119 empty bands) on 4 vCPUs (AMD EPYC).", "Together these used 2.6 vCPU-hours."]}}